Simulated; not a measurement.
{"formula": "Mn2O3", "space_group": "Pbca", "property": "a calculation that gave no result", "of": "relaxed structure and ground state", "method": {"name": "rVV10", "program": "VASP 6.6.1", "in_general": "The crystal is relaxed with density functional theory in VASP, a plane-wave PAW code, using rVV10, a nonlocal van der Waals functional, with spin. DFT starts from a learned potential's guess (PET-MAD or PET-OMat) where that lies near the starting structure, and from the starting structure too where the guess goes far. A few collinear magnetic orders are tried wherever a moment survives, and the relaxation keeps the starting symmetry unless such an order lowers it. All this is at 0 K, for perfectly ordered crystals, without zero-point energy, spin–orbit coupling or a Hubbard U. VASP gives the energies, forces and stresses, and our own optimiser moves the atoms and the cell, with the stress corrected for the finite cutoff."}, "notes": ["Its times may leave out other runs that it had begun."], "structure": {"relaxed_in": null, "starting_structure": "a measured one from the Crystallography Open Database", "before_relaxation": {"space_group": "Pbca", "cell": {"a": 9.405, "b": 9.423, "c": 9.416}, "sites": [["Mn", "4a", 0, 0, 0], ["Mn", "4b", 0, 0, 0.5], ["Mn", "8c", 0.0059, 0.2475, 0.2152], ["Mn", "8c", 0.2147, 0.0013, 0.753], ["Mn", "8c", 0.2456, 0.7149, 0.0046], ["O", "8c", 0.0805, 0.6276, 0.1492], ["O", "8c", 0.0851, 0.1299, 0.8557], ["O", "8c", 0.1241, 0.6469, 0.4196], ["O", "8c", 0.1343, 0.1471, 0.5869], ["O", "8c", 0.1443, 0.5824, 0.8745], ["O", "8c", 0.1503, 0.0847, 0.133]]}}, "notes_on_the_results": {"notes": ["It was stopped before it finished."]}, "run_times": {"this_calculation": ["The learned potential PET-OMat, first guess at the structure, which DFT may not use (80 atoms): 12 s on 4 vCPUs (Intel Xeon).", "VASP, rVV10 single point, 33 runs (80 atoms, spin-polarised): from 25 min (3×3×3 k-mesh, light settings) to 4.7 h (54 k-points) on 32 vCPUs, summing to 32 h.", "The learned potential PET-OMat, finite-difference Hessian to precondition DFT's relaxation, 8 runs (80 atoms): 21 to 44 s each on 4 vCPUs, summing to 4.2 min.", "VASP, rVV10 relaxation, 5 runs (80 atoms, spin-polarised): from 2.7 h (3×3×3 k-mesh, 4 steps) to 9.6 h (54 k-points, 3 steps) on 32 vCPUs, summing to 30 h.", "VASP, rVV10 relaxation, unfinished, 3 runs (80 atoms, 36 k-points, spin-polarised): 10 h each on 32 vCPUs (Intel Xeon), summing to 30 h.", "VASP, rVV10 single point with band energies, unfinished (80 atoms, 36 k-points, spin-polarised): 10 h on 32 vCPUs (AMD EPYC).", "Together these used 3278 vCPU-hours."]}}